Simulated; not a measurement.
{"step": "MoOCl3* + AlH2* → AlH2Cl* + MoOCl2*", "face": "Mo(110)", "about": "Part of a network of reactions for the thermal atomic layer deposition of Mo on itself. The slab was cut from the crystal at rev-vdW-DF2's lattice (a = 3.149 Å), and is 6.7 Å thick, with its lowest 50% of atoms held. In rev-vdW-DF2's tests of this slab with Cl, CO and an adatom, a finer k-mesh than the energies' moved an energy of adsorption by up to 0.03 eV (1.5%), a wider cell (where the site was the same) by 0.02 eV (0.8%), and more held layers by 0.02 eV (0.9%), where the percentages are of those energies' mean size. ", "method": "Plane-wave PAW DFT in our DFT code. rev-vdW-DF2 made the structures and vibrations, from starts that learned potentials proposed, and r²SCAN+rVV10, optB88-vdW and RPBE are single points on those structures. optB88-vdW is close kin to rev-vdW-DF2, so their agreement shows little, and RPBE has no dispersion, so it binds large fragments too weakly. A star marks what is adsorbed. Each fragment is alone in its cell on a clean face, where a film that grows is crowded and rough. Energies are electronic, with no zero-point energy unless they say so. The slab is Mo64, with its lowest 32 atoms held, in a cell of 1.12 nm² by 25 Å, with a dipole correction. Its k-mesh is 2×2 shifted for structures and 3×3 for energies, which are extrapolated from a Gaussian smearing of 0.2 eV. Each energy had a search for lower electronic states. rev-vdW-DF2's also tested for a magnet, and the other methods have spin only where it found one. Wavenumbers are with the slab held still, so by the reduced mass the stretch of a bond to one of its atoms is too low, by up to about half where that atom is much the lighter. Reactants and products are each at their lowest found, and apart, from runs that aren't among those timed here. For a metal complex that any cycle doses, a whole silane, H2, O2, O3 and N2O, that is only among the forms in which it lands from the gas. Atoms count as bonded within 1.22 times the sum of their covalent radii plus 0.1 Å, and hollows of different stacking aren't told apart.", "search": "The learned potential PET-MAD began 36 scans and 80 guesses with the bonds half made, and refined the lowest, which it also tried at 24 other places. Another learned potential climbed from 32 copies of the lowest tops. DFT tried 2 of the lowest paths, and a lower one may exist. Moves between sites and conformers are taken to be faster than the step. One calculator jumped between all these structures, which is the likely cause of any warning on its trajectory's energy.", "known_errors": ["Against 15 barriers of small molecules on Ru, Rh, Ir and NiAl, derived from measurements (three are those of functionals that match molecular beams, one of them RPBE), the mean absolute error was 0.41 eV (46% of the mean size) in rev-vdW-DF2, 0.50 (55%) in r²SCAN+rVV10, 0.35 (39%) in optB88-vdW and 0.16 (18%) in RPBE. On average rev-vdW-DF2 put the 7 from the gas 0.56 eV (77%) too low, the 5 splittings on the surface 0.29 eV (31%) too low and the 3 recombinations 0.28 eV (22%) too high. In rev-vdW-DF2, 29 differences between them of over 0.2 eV (0.87 on average) were 58% off, and 86% had the right sign. So rev-vdW-DF2 missed our pass mark (0.2 eV and 25%, with differences under 50% off and 85% right in sign). RPBE met it. Trends between faces are barely tested. No measured case had a halogen, a precursor or a large ligand, or was on Mo or a silicide.", "In all 26 whole reactions that were checked against tabulated enthalpies (of metal halides, carbonyls and RuO₄), all four methods put the way from the gaseous precursor to the film too far uphill, by a mean 1.6 to 1.9 eV a molecule (47% to 57% of the mean size). Their spread doesn't show this error, and how it's shared among the steps is unknown.", "A random 162 steps were searched again on PET-MAD alone, about three times as hard and from another seed. In rev-vdW-DF2 its top was over 0.1 eV lower (about 14% of a typical barrier) in 24, and that much higher in 11. Only 10 of the lower ones were converged saddles that lead to the products, and those were at most 0.5 eV lower.", "As a test of the program alone, VASP made r²SCAN+rVV10 single points on the same structures for 1099 steps of smaller fragments without spin. Its barriers differed from our DFT code's by a mean 0.004 eV (0.6% of their mean size), and by at most 0.03."], "outcome": "On the lowest proposed path DFT couldn't converge this step's saddle, so the barrier is only an estimate, which may be too high or too low. The top is no stationary point: DFT relaxed it with its reacting coordinates held where PET-MAD's path was highest, and with springs on any other bond within the adsorbate that was about to part. ", "reaction_energy_eV": {"rev-vdW-DF2": -0.14, "r²SCAN+rVV10": -0.09, "optB88-vdW": -0.2, "RPBE": -0.64, "range": "0.55 eV, 206% of their mean size (0.11 eV without RPBE)", "signs": "agree"}, "in_rev-vdW-DF2": {"apart": {"MoOCl3*": "Mo to 4 Mo; Cl to 3 Mo; Cl to 2 Mo (×2); O to 3 Mo", "AlH2*": "Al to 4 Mo; H to 1 Mo", "AlH2Cl*": "Al to 3 Mo; H to 1 Mo (×2)", "MoOCl2*": "Mo to 4 Mo; Cl to 1 Mo (×2); O to 3 Mo"}, "at_the_top": {"bonds_to_the_slab_Å": {"Mo1–Mo(s)": [2.38, 2.58, 2.62, 3.14], "Cl2–Mo(s)": [2.62, 2.98], "Cl3–Mo(s)": [2.64, 2.65, 2.71], "Cl4–Mo(s)": [2.51, 2.55], "O5–Mo(s)": [2.01, 2.13], "Al6–Mo(s)": [2.6, 2.68, 2.75, 3.28], "H7–Mo(s)": [1.85], "H8–Mo(s)": [1.88, 1.94]}, "own_bonds_Å": {"Mo1–Cl3": 2.67, "Mo1–Cl4": 2.86, "Mo1–O5": 1.99, "Cl2–Al6": 2.39, "Al6–H7": 1.89, "Al6–H8": 1.9}, "bader_charge_e": -2.28, "bader_charges_e": {"Mo1": 0.6, "Cl2": -0.71, "Cl3": -0.63, "Cl4": -0.58, "O5": -1.05, "Al6": 1.18, "H7": -0.54, "H8": -0.54}, "work_function_eV": {"clean": 4.84, "with_it": 4.42}, "d_band_centre_of_the_bonded_atoms_when_clean_eV": -0.21, "largest_move_of_a_slab_atom_Å": 0.14, "wavenumbers_cm-1": "76i 54i 51 88 100 104 125 142 159 190 205 223 230 234 295 328 386 480 518 630 742 1033 1376 1397"}}, "notes": ["Past the top further bonds part, to give AlH2Cl* + MoOCl* + Cl*, so the path doesn't end at the equation's products, and any backward rate follows only from detailed balance."], "run_times": ["a search for a fragment's poses with the learned potential PET-MAD (69 atoms): 358 s on 16 vCPUs (AMD EPYC).", "a search for a step's saddles with the learned potential PET-MAD (72 atoms): 1,437 s on 16 vCPUs (Intel Xeon).", "rev-vdW-DF2 search for a saddle and its ends in our DFT code, with the learned potential PET-MAD choosing the steps (72 atoms): 4,799 s on 16 vCPUs (AMD EPYC).", "rev-vdW-DF2 relaxation of a slab in our DFT code (64 atoms): 29 s on 16 vCPUs (AMD EPYC).", "rev-vdW-DF2 single point on a slab in our DFT code, with a search for lower electronic states, 3 runs (64 to 72 atoms): 20 to 417 s each on 16 vCPUs (AMD EPYC).", "r²SCAN+rVV10 single point on a slab in our DFT code, with a search for lower electronic states, 2 runs (64 to 72 atoms): 166 to 190 s each on 16 vCPUs (AMD EPYC).", "optB88-vdW single point on a slab in our DFT code, with a search for lower electronic states, 2 runs (64 to 72 atoms): 41 to 50 s each on 16 vCPUs (AMD EPYC).", "RPBE single point on a slab in our DFT code, with a search for lower electronic states, 2 runs (64 to 72 atoms): 45 to 51 s each on 16 vCPUs (AMD EPYC).", "searches for saddles and their ends with a learned potential, and not DFT (72 atoms): 25 s on one shared H100.", "rev-vdW-DF2 force constants of an adsorbate by finite differences in our DFT code, 2 runs (72 atoms): 302 to 426 s each on 16 vCPUs (AMD EPYC)."]}